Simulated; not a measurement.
{"formula": "C9H17NO3", "space_group": "P2_1", "property": "relaxed structure and formation energy", "method": {"name": "r²SCAN+rVV10", "program": "dft", "known_error": "On molecular and organic crystals with hydrogen in our tests, none with a Hubbard U, it put 14 formation energies 0.1 eV per atom below their measured enthalpies, and made volumes 5% too small, on average. Its competing phases and elements may have used any of our builds. Put on one zero, their energies agreed within 0.13 meV per atom in nine of ten, but about one magnetic run in fifty ended in another state."}, "notes": ["The hull is built from a list of measured and predicted phases of these elements, in the same method. Most of those were relaxed by a learned potential and then loosely by DFT, which in a few left the potential's cell as it was.", "The formation energy leaves out zero-point energy, which matters with so much hydrogen, and in our tests those of compounds rich in N–H bonds lay 0.06 to 0.19 eV per atom below their measured enthalpies.", "The cohesive energy is relative to free atoms, and not to free molecules.", "An organic compound can lie far above the hull and still keep, since its bonds change only over high barriers.", "The groups are judged by their atoms' distances, and leave out bonds to metals.", "A label such as C1 counts that element's sites, in the structure's order.", "The formation energy is relative to graphite, H₂ molecules, O₂ molecules and N₂ molecules.", "Our list of phases has no other structure of this formula, so none was compared.", "In a crystal of molecules, the gap in r²SCAN+rVV10 was typically 35 to 45% narrower than by G₀W₀ in our tests."], "structure": {"cell": {"a": 5.818, "b": 10.959, "c": 7.608, "beta": 85.69}, "sites": [["C", "2a", -0.0176, 0, 0.1345], ["C", "2a", 0.1501, 0.0152, 0.651], ["C", "2a", 0.2125, 0.7019, 0.9132], ["C", "2a", 0.231, 0.5632, 0.9188], ["C", "2a", 0.3086, 0.1945, 0.479], ["C", "2a", 0.3598, 0.0974, 0.6145], ["C", "2a", 0.4189, 0.7652, 0.9888], ["C", "2a", 0.4323, 0.7313, 0.1803], ["C", "2a", 0.4323, 0.5212, 0.4526], ["H", "2a", -0.0014, 0.5694, 0.3], ["H", "2a", 0.1084, 0.9695, 0.5301], ["H", "2a", 0.0528, 0.7309, 0.9861], ["H", "2a", 0.0917, 0.8521, 0.2431], ["H", "2a", 0.1576, 0.2483, 0.5239], ["H", "2a", 0.1833, 0.9454, 0.7486], ["H", "2a", 0.2017, 0.7313, 0.7765], ["H", "2a", 0.2754, 0.1495, 0.3554], ["H", "2a", 0.2529, 0.5327, 0.054], ["H", "2a", 0.2996, 0.124, 0.8923], ["H", "2a", 0.382, 0.5302, 0.8392], ["H", "2a", 0.2854, 0.5792, 0.4923], ["H", "2a", 0.4553, 0.2557, 0.4558], ["H", "2a", 0.397, 0.8642, 0.9828], ["H", "2a", 0.4217, 0.2403, 0.0877], ["H", "2a", 0.382, 0.4582, 0.3508], ["H", "2a", 0.5237, -0.0333, 0.4346], ["O", "2a", 0.0588, 0.3965, 0.7822], ["O", "2a", 0.1774, 0.0401, 0.0991], ["O", "2a", 0.287, 0.7707, 0.2963], ["N", "2a", 0.4009, 0.1538, 0.7858]], "relaxed_in": "r²SCAN+rVV10", "before_relaxation": {"source": "a measured one from the Crystallography Open Database", "space_group": "P2_1", "cell": {"a": 6.066, "b": 11.076, "c": 7.797, "beta": 91.56}, "sites": [["C", "2a", 0.0006, 0, 0.1245], ["C", "2a", 0.1206, 0.03, 0.6382], ["C", "2a", 0.2074, 0.6968, 0.9093], ["C", "2a", 0.2169, 0.5596, 0.9198], ["C", "2a", 0.2629, 0.2137, 0.4941], ["C", "2a", 0.3205, 0.1103, 0.6145], ["C", "2a", 0.4189, 0.7568, 0.9801], ["C", "2a", 0.4534, 0.7294, 0.1694], ["C", "2a", 0.4928, 0.536, 0.454], ["H", "2a", 0.0005, 0.5782, 0.3171], ["H", "2a", 0.075, 0.9948, 0.5275], ["H", "2a", 0.0805, 0.726, 0.9747], ["H", "2a", 0.103, 0.868, 0.2294], ["H", "2a", 0.1415, 0.2607, 0.5409], ["H", "2a", 0.1585, 0.9653, 0.7195], ["H", "2a", 0.1832, 0.7211, 0.788], ["H", "2a", 0.2179, 0.1815, 0.3814], ["H", "2a", 0.2639, 0.5358, 0.0376], ["H", "2a", 0.2978, 0.1326, 0.8722], ["H", "2a", 0.3293, 0.5297, 0.8404], ["H", "2a", 0.3636, 0.5877, 0.4688], ["H", "2a", 0.3921, 0.2659, 0.482], ["H", "2a", 0.4089, 0.8452, 0.9633], ["H", "2a", 0.4532, 0.2269, 0.0837], ["H", "2a", 0.4556, 0.4711, 0.3728], ["H", "2a", 0.462, 0.0009, 0.4351], ["O", "2a", 0.0221, 0.3967, 0.7954], ["O", "2a", 0.1773, 0.0413, 0.0887], ["O", "2a", 0.3253, 0.7714, 0.2766], ["N", "2a", 0.3812, 0.1564, 0.7881]]}}, "values": {"formation_energy_eV_per_atom": -0.378, "energy_above_hull_meV_per_atom": 79, "cohesive_energy_eV_per_atom": 4.46, "band_gap_eV": 5.37, "gap_is_direct": false, "least_direct_gap_eV": 5.38, "density_g_per_cm3": 1.29, "volume_Å3_per_atom": 8.06, "magnetic_order": "none", "covalent_groups_of_non_metals_per_formula_unit": {"C9H17NO3": 1}, "dimensions_of_bonding": 0, "is_polar": true, "nearest_neighbours_Å": {"H–N": 1.02, "H–O": 1.03, "C–H": 1.09, "C–O": 1.23, "C–N": 1.33}, "neighbours": {"C1": "2 O at 1.23 and 1.31 Å (123° apart) and 1 C at 1.50 Å", "C2, C5 and C9": "3 H at 1.09 Å and 1 C at 1.52 to 1.53 Å", "C3, C4 and C7": "2 H at 1.09 to 1.10 Å (106 to 109° apart) and 2 C at 1.50 to 1.54 Å (C–C–C 110 to 113°)", "C6": "1 N at 1.48 Å and 3 C (1 at 1.52 and 2 at 1.53 Å)", "C8": "1 O at 1.25 Å, 1 N at 1.33 Å (O–C–N 123°) and 1 C at 1.51 Å", "H1, H2, H3, H5, H6, H7, H8, H9, H11, H12, H13, H14, H15, H16 and H17": "1 C at 1.09 to 1.10 Å", "H4": "1 O at 1.03 Å, facing 1 O at 1.52 Å (O–H···O 170°)", "H10": "1 N at 1.02 Å, facing 1 O at 1.91 Å (N–H···O 165°)", "O1": "1 H at 1.03 Å and 1 C at 1.31 Å", "O2 and O3": "1 C at 1.23 to 1.25 Å", "N": "1 H at 1.02 Å and 2 C at 1.33 and 1.48 Å (C–N–C 127°)"}, "lowest_mixture_of_other_formulas": [{"formula": "CH4", "space_group": "I-43m", "share_of_atoms": 0.333, "formation_energy_eV_per_atom": -0.258, "structure_is_from": "the Materials Project"}, {"formula": "NH3·H2O", "space_group": "Pbca", "share_of_atoms": 0.233, "formation_energy_eV_per_atom": -0.675}, {"formula": "C", "share_of_atoms": 0.233}, {"formula": "H2O", "space_group": "R-3", "share_of_atoms": 0.2, "formation_energy_eV_per_atom": -1.067, "structure_is_from": "the Materials Project"}], "energy_above_that_mixture_meV_per_atom": 79}, "measured": ["Measured at 200 K: a = 6.066 Å, b = 11.076 Å, c = 7.797 Å and β = 91.56° (Takahashi et al., Acta Crystallographica E, 2004; COD 2203126). The relaxed volume is 7.6% smaller. In the measured cell, the relaxed fractional coordinates put the farthest atom 0.51 Å from its measured place."], "notes_on_the_results": {"notes": ["DFT reaches this structure both by itself and after a learned potential has taken the relaxation's first steps. No distortion of lower symmetry was looked for, except any that an order of spins or orbitals brings, so the crystal may be unstable against one.", "Its volume ends 8% smaller than in the measured structure from which it began. The calculation leaves out thermal and zero-point expansion.", "The strongest bonds, judged by their lengths, form separate C₉H₁₇O₃N groups, and the shortest contact between those is H–O at 1.52 Å. Between atoms other than H it is O–O at 2.55 Å.", "No moments survive from a start with parallel spins.", "The band gap is indirect, from the zone-boundary point k = (0.5, 0, 0) to a point near k = (0.26, 0.02, 0.15). At their nearest, the two edges' k-points lie 0.30 Å⁻¹ apart. The least direct gap lies at the zone-boundary point k = (0.5, 0, 0). Here k is in the reciprocal axes of the conventional cell."]}, "run_times": {"relaxation_and_ground_state": ["The learned potential PET-MAD, first guess at the structure, which DFT may not use (60 atoms): 35 s on 4 vCPUs (Intel Xeon).", "r²SCAN+rVV10 single point, 2 runs (60 atoms, 16 k-points, spin-polarised): 17 to 19 s each on 16 vCPUs (Intel Xeon).", "r²SCAN+rVV10 relaxation, 5 runs (60 atoms): from 10 s (24 k-points, 2 steps) to 47 s (84 k-points, 2 steps) on 16 vCPUs (Intel Xeon), summing to 2.9 min.", "r²SCAN+rVV10 single point with band energies, 3 runs (60 atoms, 24 k-points): from 23 s (bands at 17 k-points) to 29 s (bands at 76 k-points) on 16 vCPUs (Intel Xeon), summing to 77 s.", "Together these used 79 vCPU-minutes."]}}